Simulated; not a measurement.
{"formula": "Y6WO12", "space_group": "R-3", "property": "point defect", "of": {"defect": "F on O's site", "site": ["O", "18f", 0.0318, 0.2234, 0.4002]}, "method": {"name": "r²SCAN supercell at one k-point, searched from several starting structures in PBEsol, corrected for its size, and set against HSE06's band edges", "program": "VASP 6.6.1, with our DFT code for the band edges and the permittivity, and pydefect 0.10.1 for the correction", "known_error": "Twenty donors' levels were 0.15 eV from measured ones on average, but the seven deeper than 0.1 eV were 0.4 off and the worst 1.4; formation energies were 0.5 eV off for Schottky and Frenkel pairs, nearly all in halides, and a like calculation of neutral oxygen vacancies was 0.8 eV off."}, "notes": ["Charges from +1 to −1 were calculated, in a supercell of 76 atoms whose images lie 9.8 Å apart. There, at one mean-value k-point, away from Γ, VASP relaxed nine defect structures with PBEsol, and then, with r²SCAN, the best at each charge that the defect held. A relaxation stops, often at its first step in the second functional, once it is predicted to gain under 4 meV more in the first or 8 meV in the second, and that gain is counted. One that runs out of steps may have up to 50 meV left. The size correction (after Kumagai and Oba) uses a static permittivity of 17 to 25 by axis. Of two sites it is on the one that is lowest at a charge of +1, by 0.20 eV in PBEsol. Its other charges were started only there, and on another site its levels may differ.", "Only the nearest neighbours are listed, so longer bonds may be left out. In such a compound of W, HSE06's gap may be too wide as well as too narrow, and the levels' depths err with it. The edges' error also passes into the formation energies of charged states, and of those with a shallow or localised carrier.", "The remaining notes are on the crystal's structure and ground state.", "In a wide-gap oxide of Ti, V, Nb, Ta, Mo or W, the gap in r²SCAN is typically 0 to 15% below the measured edge of absorption, by our tests."], "caution": "Some of these results are doubtful; see the notes after them.", "structure": {"cell": {"a": 9.762, "c": 9.324}, "sites": [["Y", "18f", 0.0419, 0.2545, 0.6439], ["W", "3a", 0, 0, 0], ["O", "18f", 0.0318, 0.2234, 0.4002], ["O", "18f", 0.0374, 0.1824, 0.8878]], "relaxed_in": "r²SCAN", "starting_structure": "a measured one from the Crystallography Open Database"}, "values": {"host_band_gap_eV": 4.53, "stable_charges": [1, 0], "transition_levels": [{"charges": "+1/0", "above_valence_band_eV": 3.73, "below_conduction_band_eV": 0.8}], "formation_energy_with_fermi_level_at_valence_band_top_eV": {"+1": -3.0, "0": 0.73}, "formation_energy_with_fermi_level_in_mid_gap_eV": -0.73, "growth_for_these_energies": {"favours_the_defect": "most", "chemical_potentials_from_elements_at_0_K_eV": {"F": -4.6, "O": -3.46}, "in_equilibrium_with": ["elemental W", "solid YOF from the Materials Project"]}, "unpaired_electrons": {"+1": 0, "0": 1}, "capture_of_a_carrier": {"charge_before": 0, "captures": "hole", "zero_phonon_line_eV": 3.73, "relaxation_energy_eV": 0.94, "mean_phonon_energy_meV": 76, "huang_rhys_factor": 12.4, "classical_barrier_to_nonradiative_capture_eV": 2.07, "emission_peak_if_radiative_eV": 2.79, "emission_width_at_300_K_eV": 0.66}}, "ground_state": {"method": "r²SCAN", "program": "our DFT code", "energy_above_hull_meV_per_atom": 0, "magnetic_order": "none"}, "notes_on_the_results": {"notes": ["Aligned by the mean electrostatic potential, HSE06's valence-band top lies 0.75 eV below r²SCAN's, and its conduction-band bottom 0.39 eV above r²SCAN's, whose gap is 3.39 eV with the supercell's settings. These values leave out spin–orbit coupling, which narrows the ground state's gap by 0.09 eV. Unless it is said below, a deep level stays put while those edges move, so its depth changes by that edge's shift.", "At a charge of +1, it has 4 Y at 2.25 to 2.49 Å and 3 O at 2.66 to 2.71 Å, where O had 4 Y at 2.18 to 2.29 Å and 3 O at 2.73 to 2.76 Å. At a charge of 0, with one unpaired electron and 84% of the atoms' spin on one W, it has 4 Y at 2.26 to 2.45 Å and 3 O at 2.66 to 2.70 Å, where O had 4 Y at 2.18 to 2.29 Å and 3 O at 2.73 to 2.76 Å.", "At a charge of 0 the defect can capture a hole from the valence-band top, which frees 3.73 eV. The atoms then move, by 1.4 amu^½ Å in mass-weighted distance, and give 0.94 eV to phonons, so the emission peaks at 2.79 eV. Of that relaxation, 0.31 eV is the correction for the cell's size, mostly for the ions' polarisation beyond it. The motion and its forces are only those within the cell. By the forces that set off that motion, the phonons' mean energy is 76 meV, and so the Huang–Rhys factor is 12. That makes the band 0.63 eV wide at half its height in the cold, and 0.66 eV at 300 K. The two states' parabolas cross 2.1 eV up, which is the classical barrier to capture without light. Any error in HSE06's gap passes into these energies. Stiff modes rule the phonons' mean energy, so the Huang–Rhys factor is a lower bound. The hole is taken from its band's edge, though by this method it first traps itself in this crystal, by 0.74 eV, which would lower the zero-phonon line by as much. In our tests in GaN, this method's emission peaks were 0.15 to 0.9 eV too low.", "At a charge of −1 the extra electrons spread widely from each of the search's usual starting structures that settled in PBEsol, whose conduction band lies too low. So four distorted starting structures were relaxed again at a k-point where that band lies 0.06 eV higher. None gave a settled structure with those electrons localised in the gap. A DX centre isn't ruled out.", "F₂ and O₂ are taken as no richer than at 1000 K and 1 bar, and all else is at 0 K. With the Fermi level less than 3.00 eV above the valence-band top its energy is below zero, so it would form until it had pushed the Fermi level back."]}, "run_times": {"this_property": ["Our DFT code, r²SCAN single point (19 atoms, 54 k-points): 8 s on 4 vCPUs (Intel Xeon).", "Our DFT code, HSE06 single point with band energies (19 atoms, 3×3×3 k-mesh, bands at 4 k-points): 59 s on 16 vCPUs (AMD EPYC).", "Our DFT code, r²SCAN single point with band energies (19 atoms, 100 k-points, bands at 4 k-points): 12 s on 4 vCPUs (AMD EPYC).", "Our DFT code, r²SCAN DFPT Γ-point phonons, permittivity and Born charges with their ground state (19 atoms, 54 k-points, further k-points of its own for the field's response): 30 s on 16 vCPUs (AMD EPYC).", "pydefect, finite-size charge corrections, 10 runs: 2 to 3 s each on 4 vCPUs (AMD EPYC), summing to 24 s.", "Its runs, timed or not, include those on the perfect crystal, and any on an element, but not those behind its hull of competing phases."]}}